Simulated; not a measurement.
{"formula": "MgZr(SO4)3", "space_group": "R3c", "property": "lattice thermal conductivity", "of": {"temperature_K": 300}, "method": {"name": "harmonic phonons by finite displacements in r²SCAN", "program": "Our DFT code for the forces and phonopy 4.13 for the interpolation, with our own scripts for the force constants and sums", "known_error": "In our tests of r²SCAN, 11 of 136 crystals with a measured structure had an imaginary mode, and in 7 crystals whose lowest mode was at 20i to 73i cm⁻¹, VASP's lay within 9 cm⁻¹ of it."}, "notes": ["The remaining notes are on the crystal's structure and ground state.", "The gap in r²SCAN is typically 20 to 30% too narrow, by our tests."], "caution": "Some of these results are doubtful; see the notes after them.", "values": {"conductivity_W_per_m_K": null}, "structure": {"cell": {"a": 8.748, "c": 22.494}, "sites": [["Mg", "6a", 0, 0, -0.001], ["Zr", "6a", 0, 0, 0.2116], ["S", "18b", 0.0112, 0.2922, 0.1026], ["O", "18b", 0.0264, 0.2077, 0.7625], ["O", "18b", 0.0325, 0.2071, 0.0507], ["O", "18b", 0.1548, 0.4639, 0.8232], ["O", "18b", 0.1613, 0.4651, 0.1124]], "relaxed_in": "r²SCAN", "starting_structure": "a calculated one from the Materials Project"}, "ground_state": {"method": "r²SCAN", "program": "our DFT code", "energy_above_hull_meV_per_atom": 0, "magnetic_order": "none"}, "notes_on_the_results": {"notes": ["No conductivity was calculated, since the Boltzmann equation needs every phonon to be real.", "There are imaginary modes at 1 of the 4 wavevectors that were calculated. The lowest calculated mode is 26i cm⁻¹ at Γ. It has 99% of its kinetic energy on O, and moves the atoms mostly perpendicular to c. O moves furthest. So the crystal would distort at 0 K, unless zero-point motion prevents it. Heat can make such a structure stable, which harmonic phonons can't show."]}, "run_times": {"this_property": ["Our DFT code, r²SCAN single point (34 atoms, 32 k-points): 28 s on 4 vCPUs (AMD EPYC).", "Our DFT code, r²SCAN single point, 153 runs: from 11 s (34 atoms, 32 k-points) to 44 s (68 atoms, 16 k-points) on 16 vCPUs, summing to 55 min.", "Our DFT code, r²SCAN DFPT permittivity and Born charges with their ground state (34 atoms, 25 k-points, further k-points of its own for the field's response): 20 s on 16 vCPUs (AMD EPYC).", "phonopy, phonon spectrum and thermal properties from given force constants (34 atoms): 10 s on 4 vCPUs (AMD EPYC).", "phonopy, phonon density of states from given force constants (34 atoms): 4 s on 4 vCPUs (AMD EPYC).", "Together these used 15 vCPU-hours."]}}